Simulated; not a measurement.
{"formula": "Ba6AgSe2I3", "space_group": "C2/m", "property": "orbital make-up of the electronic states", "method": {"name": "r²SCAN+rVV10, with Löwdin's projections of the states", "program": "our DFT code", "known_error": "In our tests on 61 crystals, our DFT code and VASP agreed within 0.05 eV on a centre and 1 point on a share nine times in ten, but another choice of orbitals often changes a share by 10 to 60% of itself, and typically moves a centre by 0.1 eV, or by 0.3 for an early metal's d and 0.7 for a metal's p."}, "notes": ["Our DFT code projects the states on free atoms' orbitals, made orthogonal by Löwdin's method, and our own script averages over energy, so counts and shares are approximate.", "A shell's centre is the mean energy of the middle 80% of its filled states, over all its element's atoms, and its marks are the means around their 10% and 90% points. Its count includes its share of the bonds, so a formally empty shell has one too.", "Energies are from the Fermi level, and states are counted down to −12 eV, or −17 for Ba 5p, Se 4p and I 5p. A shell may have gaps between its marks, so its centre is a mean and needn't be a level. Weight in a distant band can pull a mark far out, and the centre too.", "Densities of states are of both spins, and are converged to about 5%, except beside narrow peaks and in dips. Those at the Fermi level are averaged over about 0.1 eV, so beside a steep edge they take in its tail.", "The rest of the states lies in shells that aren't named, such as most elements' outer s, or in no orbital, as between the atoms. Most metals' empty p shells aren't projected on, so their neighbours' counts and shares take in part of that weight.", "The empty d shell of Ba is projected on for the shares, and not for the counts.", "The d shell of Ba is wide enough to take in part of the neighbours' states, so its weight at the Fermi level can be too high.", "These states are calculated without spin–orbit coupling, which would split Ba 5p, I 5p and Se 4p.", "The remaining notes are on the crystal's structure and ground state.", "r²SCAN+rVV10 can give a metal moments that are too large, or that the real one lacks, and can choose the wrong order."], "structure": {"cell": {"a": 8.301, "b": 14.377, "c": 8.564, "beta": 108.87}, "sites": [["Ag", "2a", 0, 0, 0], ["Ba", "4i", 0.2627, 0, 0.7832], ["Ba", "8j", 0.2395, 0.1676, 0.216], ["Se", "4g", 0, 0.3337, 0], ["I", "2d", 0, 0.5, 0.5], ["I", "4h", 0, 0.1682, 0.5]], "relaxed_in": "r²SCAN+rVV10", "starting_structure": "a calculated one from the Alexandria database"}, "values": {"filled_shells": {"Ag 4d": {"electrons_per_atom": 9.9, "centre_eV": -4.96, "lower_mark_eV": -5.1, "upper_mark_eV": -4.9}, "Ba 5p": {"electrons_per_atom": 6.0, "centre_eV": -14.81, "lower_mark_eV": -15.3, "upper_mark_eV": -14.3}, "Se 4p": {"electrons_per_atom": 5.4, "centre_eV": -3.73, "lower_mark_eV": -4.1, "upper_mark_eV": -3.6}, "I 5p": {"electrons_per_atom": 5.7, "centre_eV": -5.4, "lower_mark_eV": -5.8, "upper_mark_eV": -5.0}}, "states_at_the_fermi_level_per_eV_per_atom": 0.3, "mean_states_per_eV_per_atom_in_ranges_from_the_fermi_level": {"−1.5 to 0 eV": 0.22, "−0.3 to 0 eV": 0.33, "0 to 0.3 eV": 0.44, "0 to 1.5 eV": 0.72}, "shares_at_the_fermi_level_percent": {"Ba 5d": 85, "Se 4p": 2, "I 5p": 2, "Ag 4d": 1, "the rest": 11}, "states_at_the_fermi_level_per_eV_per_atom_of_its_element": {"Ag 4d": 0.038, "Ba 5d": 0.51, "Se 4p": 0.031, "I 5p": 0.018}}, "ground_state": {"method": "r²SCAN+rVV10", "program": "our DFT code", "energy_above_hull_meV_per_atom": 23, "magnetic_order": "antiferromagnetic"}, "notes_on_the_results": {"notes": ["Within 1.5 eV of the Fermi level the density of states, per eV and atom and averaged over about 0.1 eV, is highest (0.93) at the upper end of that range. Unaveraged, it is under 0.002, as in a gap or a very light band, from about −2.04 to −0.59 eV."]}, "run_times": {"this_property": ["Our DFT code, r²SCAN+rVV10 single point with density of states, 2 runs (24 atoms, 75 k-points, 324-point k-mesh for the density of states, spin-polarised): 12 to 13 min each on 16 vCPUs (Intel Xeon).", "Of these, the runs added for the analysis of the shells (methods run: r²SCAN+rVV10) used 3.2 vCPU-hours.", "Of these, the runs added for the analysis of the Fermi level (methods run: r²SCAN+rVV10) used 3.4 vCPU-hours.", "A calculation may also rest on runs that weren't added for it."]}}